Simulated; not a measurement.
{"formula": "Sc3AuN", "space_group": "R-3c", "property": "optical response and colour of a metal", "method": {"name": "r²SCAN", "program": "dft", "known_error": "In our tests on 21 metals, its reflectance near 633 nm missed the measured one by 4 percentage points in the median, but by 19 to 28 in copper, TiN and AuAl₂, and in an earlier test by 38 in VN."}, "notes": ["The spectrum is that of independent particles, without local fields or spin–orbit coupling. The free electrons' damping isn't calculated, but taken as 0.1 eV. The transitions between bands are smeared by 0.1 eV, and their lifetimes, which would smooth peaks and dips, are left out.", "A reflectance is a flat surface's at normal incidence, and the colour is that of its mirror reflection in daylight. They and ε are means over polarisations. The film is free-standing and has that mean ε, and the sunlight is AM1.5G. The sphere is far smaller than the wavelength, and a value for a range is a mean over photon energy. The dip is the lowest clear local minimum from 390 to 750 nm, and its place is only rough.", "r²SCAN puts the filled d bands of Au too high, so any transitions from them begin too low, in a true metal by some tenths of an eV.", "The lowest plasmon is taken as the first energy at which ε₁ rises through zero with an ε₂ under 2, or under 5 if that zero is sharp. The strongest peak of energy loss can lie far higher. Over 8 eV ε₁ often grazes zero, so the plasmon can be many eV wide, and another zero could have counted. Its energy hasn't been tested against measurement."], "values": {"unscreened_plasma_energy_of_free_electrons_eV": 2.88, "least_unscreened_plasma_energy_over_polarisations_eV": 2.68, "polarisation_of_plasmon_and_onset": "along c", "lowest_plasmon_eV": 12.35, "interband_onset_eV": null, "reflectance_percent": {"450 nm": 40, "550 nm": 37, "633 nm": 36, "650 nm": 36}, "permittivity_at_633_nm": {"ε1": 5.6, "ε2": 10}, "dip_in_reflectance": {"wavelength_nm": 650, "reflectance_percent": 36}, "interband_ε2": {"0.5 eV": 20, "0.75 eV": 17, "1 eV": 15, "1.25 eV": 18, "1.5 eV": 13, "2 eV": 10, "3 eV": 10, "5 eV": 8.8}, "colour_CIELAB": {"L*": 68, "a*": 1, "b*": -1, "C*": 1}, "sunlight_absorbed_by_an_opaque_piece_percent": 57, "daylight_through_a_10_nm_film_percent": 38, "width_of_hyperbolic_range_eV": 0.0, "absorption_of_a_small_sphere_in_water_um2_per_um3": {"400 to 700 nm": 16, "700 to 1350 nm": 7.7}, "mean_interband_ε2_from_800_to_2500_nm": 16}, "structure": {"cell": {"a": 6.207, "c": 15.136}, "sites": [["Sc", "18e", 0.4432, 0, 0.25], ["Au", "6a", 0, 0, 0.25], ["N", "6b", 0, 0, 0]], "relaxed_in": "r²SCAN", "starting_structure": "a calculated one from the Alexandria database"}, "ground_state": {"method": "r²SCAN", "program": "dft", "energy_above_hull_meV_per_atom": 0, "magnetic_order": "none"}, "notes_on_the_results": {"notes": ["The free electrons' plasma energy is 2.88 eV (2.7 across c and 3.2 along c). The plasmon is given for light polarised along c, where the crystal conducts best. That polarisation's ε₁ first rises through zero at 0.87 eV, but with an ε₂ of 14 that is too damped to count as a plasmon. The lowest zero that is sharp, or has little loss, is the plasmon at 12.35 eV.", "Up to 8 eV, the mean ε₂ of the transitions between bands has local peaks of 9.2 at 4.8 eV and 9.5 at 5.8 eV. For light polarised along c, the ε₂ of the transitions between bands is already over 1 at 0.3 eV, the lowest energy that is looked at, so no onset is given. A clear window, in which it stays under 1 just above the plasmon, is looked for only where the plasmon lies under 5 eV.", "Between 0.5 and 5 eV, a small sphere of it in water absorbs with its most prominent peak at 4.04 eV, where its cross-section for each volume is 40 μm² per μm³ and ε is 1.2 + 7.3i for the polarisation that absorbs most. The sphere's plasmon needs ε₁ near −3.5 and a small ε₂.", "From 1.33 eV to 1.51 eV, ε₁ is negative for one polarisation and positive for another, and that is the widest of several such stretches. But to count as hyperbolic it has to be larger in size than ε₂ in both, and no such range is 0.05 eV wide. Within that stretch it comes nearest at 1.44 eV, where ε is 3.9 + 17i across c and −2.3 + 11i along c."]}, "run_times": {"this_property": ["r²SCAN single point with independent-particle optics (10 atoms, 7×7×7 k-mesh, 139 bands, k·p interpolation between the k-points): 1.8 min on 4 vCPUs (Intel Xeon)."]}}